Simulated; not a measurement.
{"formula": "Na2UMo2O10", "space_group": "P2_12_12_1", "property": "effective masses", "method": {"name": "r²SCAN without spin–orbit coupling or phonons, as the bare bands' conductivity masses, averaged over each edge's carriers at 300 K", "program": "The DFT code and BoltzTraP2 26.3.1"}, "notes": ["A carrier's mass is the harmonic mean over directions.", "The distance to the next band is the least at one k-point, among the states within 0.1 eV of the edge.", "A density-of-states mass gives the effective density of states at 300 K, and can lie under the conductivity mass where a band isn't parabolic.", "Values are capped at 50 mₑ. A heavier mass is only rough, and the interpolation's noise can make it far too light.", "In reality an actinide's 5f bands are much changed by spin–orbit coupling and by correlation, which are left out, so the figures for any edge that is made of them are only a rough guide.", "Coordinates of k are in the reciprocal axes of the conventional cell.", "The remaining notes are on the crystal's structure and ground state.", "Where empty 5f levels set the gap, that in r²SCAN can be far narrower than a hybrid functional's, and we haven't tested it against measurement.", "With spin–orbit coupling a gap in r²SCAN is usually too narrow, so it needn't be nearer the real one than the gap without."], "caution": "Some of these results are doubtful; see the notes after them.", "values": {"electron_mass_mₑ": "over 50", "electron_masses_by_direction_mₑ": {"along a": "over 50", "along c": "over 50", "along b": "over 50"}, "electron_density_of_states_mass_mₑ": 32, "effective_density_of_conduction_states_at_300_K_per_cm3": 4.4e+21, "conduction_bottom_at": "Γ", "distance_to_the_next_conduction_band_eV": 0.0, "hole_mass_mₑ": 4.5, "hole_masses_by_direction_mₑ": {"along a": 2.2, "along c": 4.5, "along b": "over 50"}, "hole_density_of_states_mass_mₑ": 7.1, "effective_density_of_valence_states_at_300_K_per_cm3": 4.7e+20, "valence_top_at": "zone-boundary point k = (0, 0, 0.5)", "distance_to_the_next_valence_band_eV": 0.0}, "structure": {"cell": {"a": 7.181, "b": 11.442, "c": 12.029}, "sites": [["Na", "4a", 0.0694, 0.0499, 0.4246], ["Na", "4a", 0.0841, 0.561, 0.814], ["U", "4a", 0.1914, 0.7545, 0.2698], ["Mo", "4a", 0.0699, 0.3273, 0.5118], ["Mo", "4a", 0.1762, 0.7901, 0.5977], ["O", "4a", -0.012, 0.2065, 0.8238], ["O", "4a", 0.0059, 0.2552, 0.3843], ["O", "4a", 0.1114, 0.9112, 0.9381], ["O", "4a", 0.0963, 0.9321, 0.5848], ["O", "4a", 0.1082, 0.2111, 0.1689], ["O", "4a", 0.1232, 0.2139, 0.6119], ["O", "4a", 0.1483, 0.9077, 0.2897], ["O", "4a", 0.2113, 0.7299, 0.4633], ["O", "4a", 0.2365, 0.6006, 0.2481], ["O", "4a", 0.2339, 0.5871, 0.9856]], "relaxed_in": "r²SCAN", "starting_structure": "a measured one from the Crystallography Open Database"}, "ground_state": {"method": "r²SCAN", "program": "dft", "energy_above_hull_meV_per_atom": 2, "magnetic_order": "none"}, "notes_on_the_results": {"notes": ["The conduction band comes within 0.02 eV of its bottom at the zone-boundary point k = (0, 0, 0.5) too.", "Electrons, whose edge lies at Γ: 88 mₑ along a, 200 along c and 13000 along b, with a harmonic mean of 180. Their band comes within 0.02 eV of that edge at the zone-boundary point k = (0, 0, 0.5), where the gap counts as direct. Their density-of-states mass, with all bands and valleys, is 31.5 mₑ. Two bands meet at the edge, to within 5 meV.", "Holes, whose edge lies at the zone-boundary point k = (0, 0, 0.5): 2.25 mₑ along a, 4.48 along c and 820 along b, with a harmonic mean of 4.48. Their density-of-states mass, with all bands and valleys, is 7.09 mₑ. Two bands meet at the edge, to within 5 meV.", "HSE06 puts the conduction bottom near k = (0.25, 0.25, 0.5), so the electrons' masses may differ from these.", "With spin–orbit coupling the conduction bottom is at a point near k = (0.25, 0.33, 0), so the electrons' masses may differ from these.", "The remaining notes are on the crystal's structure and ground state.", "The ground state's band edges weren't searched for again with spin–orbit coupling, so its gap with that may be too wide."], "on_the_method": {"known_error": "We have no test on bands as narrow as its electrons' and holes', whose masses depend strongly on the functional, and whose real carriers often hop as small polarons."}}, "run_times": {"this_property": ["r²SCAN single point with band energies, 7 runs (60 atoms, 12 k-points): from 21 s (bands at 2 k-points) to 8.2 min (bands at 320 k-points) on 16 vCPUs, summing to 20 min.", "BoltzTraP2, band interpolation and Boltzmann transport (60 atoms, 30 bands, 113 irreducible k-points): 8 s on 4 vCPUs (AMD EPYC).", "Together these used 5.4 vCPU-hours."]}}